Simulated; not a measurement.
{"formula": "K4CePu3S8", "space_group": "R-3m", "property": "electric field gradients and quadrupole couplings", "method": {"name": "r²SCAN+rVV10", "program": "dft", "known_error": "In our tests on 74 crystals, none a known magnet or with a U, 83 quadrupole couplings lay typically 10% from the measured ones, but small ones can be far off, and in four salts with nearly degenerate d orbitals Fe's Mössbauer splittings were mostly 1.6 to 3 times too large."}, "notes": ["The gradients are for atoms at rest. Vzz is the tensor's principal value of largest size. A coupling is the size of eQVzz/h, for the isotope's tabulated quadrupole moment Q (Stone, IAEA, INDC(NDS)-0833, 2021). A site's number counts its element's sites in the structure's order.", "Spin–orbit coupling is left out, which can move the gradients at and beside Ce and Pu. In our tests it moved some heavy elements' by next to nothing, and Bi's in Bi₂Se₃ by over half.", "The gradients are those of the magnetic state, whose order, uneven filling of the orbitals or slight distortion can give a site a gradient or an asymmetry that the structure's symmetry forbids. Where it makes a site's atoms differ, the largest is given. An NQR line leaves out the hyperfine field of that order, which would split it.", "The remaining notes are on the crystal's structure and ground state.", "r²SCAN leaves the 4f electron of trivalent Ce at the Fermi level, which can make an insulator a metal. A partly filled 4f shell has several states in r²SCAN, and a calculation can end in one that is up to 0.1 eV per atom above the lowest.", "A partly filled 5f shell has several states in r²SCAN, and a calculation can end in one that is up to 0.1 eV per atom above the lowest, with another gap and another ranking of the magnetic orders.", "r²SCAN puts the filled 5f levels of plutonium too high and the empty ones too low, so the real gap may be much wider than r²SCAN's.", "r²SCAN+rVV10 can choose the wrong magnetic order, or give one to a crystal that really has none."], "caution": "The crystal's structure or ground state is in some doubt; see the notes after the results.", "structure": {"cell": {"a": 8.316, "c": 21.691}, "sites": [["K", "3a", 0, 0, 0], ["K", "9e", 0.5, 0, 0], ["Ce", "3b", 0, 0, 0.5], ["Pu", "9d", 0.5, 0, 0.5], ["S", "6c", 0, 0, 0.2347], ["S", "18h", 0.1652, 0.8348, 0.0974]], "relaxed_in": "r²SCAN+rVV10", "starting_structure": "a calculated one from the Alexandria database"}, "values": {"sites": {"K1": {"Vzz_1e21_V_per_m2": -1.49, "asymmetry": 0.0, "Vzz_axis": "along c", "isotope": "39K", "quadrupole_coupling_size_MHz": 2.17, "highest_NQR_line_MHz": 1.09}, "K2": {"Vzz_1e21_V_per_m2": -1.42, "asymmetry": 0.09, "Vzz_axis": "along c", "isotope": "39K", "quadrupole_coupling_size_MHz": 2.08, "highest_NQR_line_MHz": 1.04}, "Ce": {"Vzz_1e21_V_per_m2": null}, "Pu": {"Vzz_1e21_V_per_m2": null}, "S1": {"Vzz_1e21_V_per_m2": -0.044, "asymmetry": 0.0, "isotope": "33S", "quadrupole_coupling_size_MHz": 0.074, "highest_NQR_line_MHz": 0.037}, "S2": {"Vzz_1e21_V_per_m2": -0.84, "asymmetry": 0.54, "isotope": "33S", "quadrupole_coupling_size_MHz": 1.42, "highest_NQR_line_MHz": 0.742}}}, "ground_state": {"method": "r²SCAN+rVV10", "program": "dft", "energy_above_hull_meV_per_atom": 0, "magnetic_order": "ferromagnetic", "kind_of_order_is_decided_in_this_method": false}, "notes_on_the_results": {"notes": ["In 10²¹ V/m², Vzz comes out as +5.62 (asymmetry 0.00) at Ce and +14.3 (asymmetry 0.25) at Pu. That isn't given as a value, since the f shell may be partly filled, and this calculation can't be relied on for which of its orbitals are filled.", "The remaining notes are on the crystal's structure and ground state.", "The ground state's moments on plutonium are the spins alone, without the orbital moments that spin–orbit coupling brings. The real moments on plutonium, and their order, may be quite different, or they may vanish.", "The magnetic order is undecided, since the lowest states are too close to rank with confidence."]}, "run_times": {"this_property": ["r²SCAN+rVV10 single point with electric field gradients (16 atoms, 98 k-points, spin-polarised): 82 s on 16 vCPUs (Intel Xeon)."]}}